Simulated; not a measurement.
{"formula": "ZrRhPdZn", "space_group": "I-4m2", "property": "Bader charges", "method": {"name": "r²SCAN, with Bader's analysis of the density", "program": "our DFT code", "known_error": "In our tests on over 100 crystals, our DFT code's and VASP's mean charges of an element differed by 0.01 e in the median, and by about 0.3 e at most, in perchlorates, where our DFT code's match a calculation with all the electrons."}, "notes": ["A Bader charge is not an oxidation state: in a salt it's usually smaller, and in an alloy it also counts how the atoms share the space.", "Our own script averages the atoms' charges, and gives any maximum of the density on a bond between two like atoms of a non-metal or metalloid to those atoms.", "Electrons between the atoms, as in an electride, count as an atom's unless the density has a maximum there."], "structure": {"cell": {"a": 4.162, "c": 7.249}, "sites": [["Zr", "2a", 0, 0, 0], ["Rh", "2c", 0, 0.5, 0.25], ["Pd", "2d", 0, 0.5, 0.75], ["Zn", "2b", 0, 0, 0.5]], "relaxed_in": "r²SCAN", "starting_structure": "a calculated one from the Alexandria database"}, "values": {"mean_charges_e": {"Zr": 1.71, "Rh": -0.98, "Pd": -0.86, "Zn": 0.13}, "mean_basin_volumes_Å3": {"Zr": 12.6, "Rh": 19.0, "Pd": 18.3, "Zn": 12.9}}, "ground_state": {"method": "r²SCAN", "program": "our DFT code", "energy_above_hull_meV_per_atom": 15, "magnetic_order": "none"}, "run_times": {"this_property": ["Our DFT code, r²SCAN single point with Bader charges (4 atoms, 3,456 k-points): 31 s on 4 vCPUs (AMD EPYC)."]}}